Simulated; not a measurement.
{"formula": "V12PdSn3", "space_group": "Pmmm", "property": "Mössbauer parameters", "of": {"nucleus": "119Sn"}, "method": {"name": "r²SCAN", "program": "dft", "known_error": "In our tests its isomer shifts missed 27 measured ones by 0.12 mm/s on average, and its splittings were typically a quarter off, and too large for tin(II)."}, "notes": ["The parameters are for atoms at rest. Velocities are for the γ ray of 23.87 keV. The splitting has the sign of eQVzz, for the excited level's tabulated quadrupole moment Q of −132 mb (Stone, IAEA, INDC(NDS)-0833, 2021). A site's number counts its element's sites in the structure's order.", "The hyperfine field rests on the calculated magnetic order, leaves out its orbital and dipolar parts, and isn't given as a value. At Sb in Pd₂MnSb it was 15% too large (Phys. Rev. C 13, OSTI 7362589).", "The isomer shift is against CaSnO₃ or SnO₂, from the density at the nucleus by a straight line that is fitted to the measured shifts of 27 sites. How well it ranks similar crystals hasn't been tested.", "Spin–orbit coupling is left out, which can move the gradients at and beside Sn. In our tests it moved some heavy elements' by next to nothing, and Bi's in Bi₂Se₃ by over half.", "The gradients are those of the magnetic state, whose order, uneven filling of the orbitals or slight distortion can give a site a gradient or an asymmetry that the structure's symmetry forbids.", "The remaining notes are on the crystal's structure and ground state.", "r²SCAN can give a metal moments that are too large, or that the real one lacks, and can choose the wrong order."], "caution": "The crystal's structure or ground state is in some doubt; see the notes after the results.", "values": {"sites": {"Sn1": {"isomer_shift_mm_per_s": 1.44, "quadrupole_splitting_mm_per_s": -0.23, "Vzz_1e21_V_per_m2": 2.71, "asymmetry": 0.35, "Vzz_axis": "along c", "contact_hyperfine_field_T": null}, "Sn2": {"isomer_shift_mm_per_s": 1.47, "quadrupole_splitting_mm_per_s": -0.13, "Vzz_1e21_V_per_m2": 1.51, "asymmetry": 0.09, "Vzz_axis": "at 47° to its shortest bond (to V)", "contact_hyperfine_field_T": null}}, "mean_isomer_shift_mm_per_s": 1.46}, "structure": {"cell": {"a": 4.973, "b": 4.938, "c": 9.869}, "sites": [["V", "2m", 0, 0.2569, 0], ["V", "2n", 0, 0.2502, 0.5], ["V", "2s", 0.5, 0, 0.1188], ["V", "2s", 0.5, 0, 0.3688], ["V", "4x", 0.2516, 0.5, 0.2427], ["Pd", "1f", 0.5, 0.5, 0], ["Sn", "1h", 0.5, 0.5, 0.5], ["Sn", "2q", 0, 0, 0.2499]], "relaxed_in": "r²SCAN", "starting_structure": "a guess, made by putting other elements into a known structure and scaling its cell"}, "ground_state": {"method": "r²SCAN", "program": "dft", "energy_above_hull_meV_per_atom": 33, "magnetic_order": "antiferromagnetic"}, "notes_on_the_results": {"notes": ["At Sn1 the calculation gives a contact hyperfine field of zero.", "At Sn2 the calculation gives a contact hyperfine field of zero.", "By Löwdin's projections, Sn1's valence shell holds 1.35 s and 3.44 p electrons, of which the p orbital along the axis of Vzz holds 1.14 electrons, and the two across it 1.15 each on average; Sn2's valence shell holds 1.34 s and 3.41 p electrons, of which the p orbital along the axis of Vzz holds 1.13 electrons, and the two across it 1.14 each on average. These counts move charge from anions to cations, so they compare only between sites with like neighbours, and to about 0.03 electron. In our tests an imbalance of under 0.2 electron followed the gradient poorly. In a few test crystals an s electron was worth about +3.6 mm/s of shift, and a p electron −0.4.", "The remaining notes are on the crystal's structure and ground state.", "In its magnetic order, a distortion shifts atoms by up to 0.01 Å, which is averaged out in the structure that is given."]}, "run_times": {"this_property": ["r²SCAN single point with electric field gradients, 2 runs (32 atoms, spin-polarised): 3.8 min (108 k-points) and 12 min (224 k-points) on 16 vCPUs.", "r²SCAN single point (32 atoms, 192 k-points, spin-polarised): 10 min on 16 vCPUs (Intel Xeon).", "Together these used 6.8 vCPU-hours."]}}